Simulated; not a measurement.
{"formula": "Nb2PtAl3", "space_group": "P6_3/mmc", "property": "Bader charges", "method": {"name": "r²SCAN, with Bader's analysis of the density", "program": "our DFT code", "known_error": "In our tests on over 100 crystals, our DFT code's and VASP's mean charges of an element differed by 0.01 e in the median, and by about 0.3 e at most, in perchlorates, where our DFT code's match a calculation with all the electrons."}, "notes": ["A Bader charge is not an oxidation state: in a salt it's usually smaller, and in an alloy it also counts how the atoms share the space.", "Our own script averages the atoms' charges, and gives any maximum of the density on a bond between two like atoms of a non-metal or metalloid to those atoms.", "Electrons between the atoms, as in an electride, count as an atom's unless the density has a maximum there.", "The values leave out spin–orbit coupling."], "structure": {"cell": {"a": 5.202, "c": 7.986}, "sites": [["Nb", "4f", "1/3", "2/3", 0.0728], ["Pt", "2a", 0, 0, 0], ["Al", "6h", 0.8291, 0.6582, 0.25]], "relaxed_in": "r²SCAN", "starting_structure": "a calculated one from the Open Quantum Materials Database"}, "values": {"mean_charges_e": {"Nb": 0.57, "Pt": -3.74, "Al": 0.87}, "mean_basin_volumes_Å3": {"Nb": 17.0, "Pt": 29.2, "Al": 10.1}}, "ground_state": {"method": "r²SCAN", "program": "our DFT code", "energy_above_hull_meV_per_atom": 0, "magnetic_order": "none"}, "run_times": {"this_property": ["Our DFT code, r²SCAN single point with Bader charges (12 atoms, 700 k-points): 42 s on 4 vCPUs (AMD EPYC)."]}}